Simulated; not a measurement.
{"formula": "Pt2TlSn", "space_group": "Pmmn", "property": "relaxed structure and formation energy", "method": {"name": "r²SCAN", "program": "our DFT code", "known_error": "On alloys and other crystals with few anions or none in our tests, it missed measured formation enthalpies by 0.05 eV per atom and volumes by 1.5% on average. Its competing phases and elements may have used any of our builds. Put on one zero, their energies agreed within 0.13 meV per atom in nine of ten, but about one magnetic run in fifty ended in another state."}, "notes": ["A learned potential took the relaxation's first steps, and DFT finished it. No distortion of lower symmetry was looked for, except any that an order of spins or orbitals brings, so the crystal may be unstable against one.", "The values with spin–orbit coupling rest on a further run, with no atom moved. All the others leave it out. In our tests on six compounds, our DFT code and VASP differed by 0.01 eV per atom on average in the coupling's effect on the formation energy.", "The hull is built from a list of measured and predicted phases of these elements, in the same method. Most of those were relaxed by a learned potential and then loosely by DFT, which in a few left the potential's cell as it was.", "In our tests the cohesive energies of 22 transition metals missed by 0.4 eV per atom on average, and a compound carries its elements' errors in proportion.", "Without spin–orbit coupling, which lowers free atoms of Tl, Pb, Bi and Po, the cohesive energy is too high.", "The states at the Fermi level are averaged over about 0.1 eV.", "The formation energy is relative to fcc Pt, hcp Tl and grey Sn.", "Our list of phases has no other structure of this formula, so none was compared.", "r²SCAN puts grey tin, the reference for Sn, about 0.1 eV per atom too far below white tin, the metal (against the real difference in Mehl et al., arXiv:2010.07168). So a metal's formation energy can be about 0.1 eV too high for each Sn atom, as our fit to measured intermetallics also finds, with a wide scatter. That changes its energy above the hull only where elemental Sn is a competing phase."], "structure": {"origin_choice": 2, "cell": {"a": 4.135, "b": 5.53, "c": 7.355}, "sites": [["Pt", "4e", 0.25, 0.0007, 0.2319], ["Tl", "2a", 0.25, 0.25, 0.5755], ["Sn", "2b", 0.25, 0.75, 0.9174]], "relaxed_in": "r²SCAN", "before_relaxation": {"source": "a calculated one from the Alexandria database", "space_group": "Pmmn", "origin_choice": 2, "cell": {"a": 4.196, "b": 5.558, "c": 7.413}, "sites": [["Pt", "4e", 0.25, 0.0006, 0.2317], ["Tl", "2a", 0.25, 0.25, 0.5769], ["Sn", "2b", 0.25, 0.75, 0.9158]]}}, "values": {"formation_energy_eV_per_atom": -0.422, "energy_above_hull_meV_per_atom": 0, "cohesive_energy_eV_per_atom": 4.6, "band_gap_eV": 0.0, "states_at_fermi_level_per_eV_per_atom": 0.36, "unenhanced_sommerfeld_coefficient_mJ_per_K2_per_mol_of_atoms": 0.84, "density_g_per_cm3": 14.09, "volume_Å3_per_atom": 21.02, "magnetic_order": "none", "formation_energy_with_spin_orbit_eV_per_atom": -0.386, "band_gap_with_spin_orbit_eV": 0.0, "states_at_fermi_level_with_spin_orbit_per_eV_per_atom": 0.37, "dimensions_of_bonding": 3, "is_polar": false, "nearest_neighbours_Å": {"Pt–Sn": 2.7, "Pt–Tl": 2.86}, "neighbours": {"Pt": "3 Sn (1 at 2.70 and 2 at 2.72 Å), 2 Pt at 2.76 and 2.77 Å and 3 Tl (2 at 2.86 and 1 at 2.88 Å)", "Tl": "6 Pt (4 at 2.86 and 2 at 2.88 Å) and 4 Tl at 3.63 Å", "Sn": "6 Pt (2 at 2.70 and 4 at 2.72 Å)"}, "shortest_distances_of_other_pairs_Å": {"Sn–Sn": 3.66, "Tl–Sn": 3.74}, "lowest_mixture_of_other_formulas": [{"formula": "Pt3Tl2Sn", "space_group": "Cmcm", "share_of_atoms": 0.75, "formation_energy_eV_per_atom": -0.345, "structure_is_by_analogy": true}, {"formula": "PtSn", "space_group": "P6_3/mmc", "share_of_atoms": 0.25, "formation_energy_eV_per_atom": -0.607, "structure_is_from": "the Materials Project"}], "energy_above_that_mixture_meV_per_atom": -12}, "notes_on_the_results": {"notes": ["The relaxed crystal is itself among the listed phases, one from Alexandria.", "No lower state came from starting with parallel spins."]}, "run_times": {"relaxation_and_ground_state": ["The learned potential PET-MAD, first guess at the structure, which DFT may not use (8 atoms): 15 s on 4 vCPUs (AMD EPYC).", "Our DFT code, r²SCAN single point, 5 runs (8 atoms): from 12 s (48 k-points, spin-polarised) to 37 s (540 k-points) on 4 vCPUs (Intel Xeon), summing to 2.0 min.", "Our DFT code, r²SCAN relaxation, 2 runs (8 atoms): 4 s (224 k-points, 5 steps) and 20 s (540 k-points, 6 steps) on 16 vCPUs.", "Our DFT code, r²SCAN single point with band energies (8 atoms, 280 k-points, bands at 250 k-points): 11 s on 16 vCPUs (Intel Xeon).", "Our DFT code, r²SCAN single point with density of states (8 atoms, 120 k-points, 960-point k-mesh for the density of states): 42 s on 4 vCPUs (Intel Xeon).", "Our DFT code, r²SCAN+SOC single point with density of states (8 atoms, 120 k-points, 960-point k-mesh for the density of states): 30 s on 16 vCPUs (Intel Xeon).", "Together these used 29 vCPU-minutes."]}}